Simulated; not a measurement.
{"formula": "MgPd2F8", "space_group": "C2/m", "property": "lattice thermal conductivity", "of": {"temperature_K": 600}, "method": {"name": "the phonons' Boltzmann equation by relaxation times, with three-phonon and isotope scattering but none by spins, and wave-like tunnelling between branches, on forces from r²SCAN", "program": "The DFT code and phono3py 4.13, with our own scripts for the force constants", "known_error": "In our tests near 300 K, some in PBEsol, crystals that were too anharmonic for this method or had imaginary modes came out at 0.3 to 4 times the measured value."}, "notes": ["The crystal is taken as perfectly ordered, and any mixing of its elements on one kind of site, as in a solid solution, would usually lower the conductivity, and greatly if their masses differ widely.", "An element's sites are numbered in the order in which the structure lists them.", "Wavevectors q are in the reciprocal axes of the conventional cell.", "The remaining notes are on the crystal's structure and ground state.", "r²SCAN can choose the wrong magnetic order, or give one to a crystal that really has none."], "caution": "Some of these results are doubtful; see the notes after them.", "structure": {"cell": {"a": 9.028, "b": 6.631, "c": 4.541, "beta": 94.04}, "sites": [["Mg", "2a", 0, 0, 0], ["Pd", "4i", 0.3753, 0, 0.7499], ["F", "4i", 0.1622, 0, 0.7381], ["F", "4i", 0.404, 0, 0.2487], ["F", "8j", 0.1187, 0.2086, 0.2379]], "relaxed_in": "r²SCAN", "starting_structure": "a calculated one from the Alexandria database"}, "values": {"conductivity_W_per_m_K": null}, "ground_state": {"method": "r²SCAN", "program": "dft", "energy_above_hull_meV_per_atom": 79, "magnetic_order": "antiferromagnetic", "kind_of_order_is_decided_in_this_method": false}, "notes_on_the_results": {"notes": ["The conductivity isn't settled, since the fitted force constants give imaginary phonons, among them one of 7i cm⁻¹ at q = (0, 0, 1/2) (in the Brillouin zone of C2/m), with 97% of its kinetic energy on F (50% on F3 and 38% on F1), which may be the fit's error or a real instability.", "With the imaginary modes simply left out, phono3py gives 2.3 W/(m K) at 600 K, as a mean over directions, with principal values from 1.6 to 3.0. That is by relaxation times and tunnelling, and without four-phonon scattering. It may be far off, and counts as no value. In our test in DFT, five real crystals with modes of up to 110i cm⁻¹ came out at 0.3 to 1.9 times their measured conductivities.", "The forces are those of the antiferromagnetic state that was calculated, at 0 K. Its spins then have less symmetry than the crystal, so the fit averages the force constants over their domains, and misses the harmonic forces by 1.5%. Heat that the spins carry is left out, and so is their scattering of phonons. That scattering would lower the lattice's part, above all where the spins are disordered. In our test at 300 K, MnF₂, MnO and MnTe, and NiO and Fe₂O₃ with a U, came out at 0.7 to 1.4 times their measured conductivities, but Cr₂O₃ at 3.4 times.", "Its harmonic spectrum, by frozen waves, leaves it unsettled whether any mode is imaginary. The lowest came out at 11i cm⁻¹ at q = (0, 0, 1/2).", "The remaining notes are on the crystal's structure and ground state.", "The magnetic order is undecided, since a start with parallel spins from this structure ends lower.", "Relaxed from the crystal's structure, a start with parallel spins ends as low or lower, so the magnetic order is in doubt.", "Without a U, the gap in r²SCAN of a compound with moments on an open d shell can be several times too narrow."]}, "run_times": {"this_property": ["Drawing of randomly displaced supercells: 2 s on 4 vCPUs (AMD EPYC).", "r²SCAN single point, 68 runs (spin-polarised): from 15 s (88 atoms, 4 k-points) to 2.7 min (110 atoms, 18 k-points) on 16 vCPUs, summing to 58 min.", "PBEsol+U single point, 4 runs (22 atoms, spin-polarised): from 15 s (24 k-points, light settings) to 18 s (36 k-points) on 4 vCPUs (Intel Xeon), summing to 68 s.", "PBEsol+U single point (22 atoms, 168 k-points, spin-polarised): 31 s on 16 vCPUs (Intel Xeon).", "PBEsol+U search for the lowest filling of the orbitals, 2 runs (22 atoms, 12 k-points, spin-polarised, light settings): 11 to 16 s each on 4 vCPUs (Intel Xeon).", "PBEsol+U relaxation (22 atoms, 36 k-points, spin-polarised, 8 steps): 21 s on 16 vCPUs (Intel Xeon).", "PBEsol+U single point with band energies, 3 runs (22 atoms, 168 k-points, spin-polarised): from 30 s (bands at 80 k-points) to 44 s (bands at 151 k-points) on 16 vCPUs (Intel Xeon), summing to 1.8 min.", "PBEsol+U DFPT permittivity and Born charges with their ground state (22 atoms, 60 k-points, further k-points of its own for the field's response, spin-polarised): 1.8 min on 16 vCPUs (Intel Xeon).", "phono3py, harmonic phonons, after a fit of force constants to given forces (11 atoms, 770 q-points): 52 s on 16 vCPUs (Intel Xeon).", "phono3py, phonon Boltzmann transport by relaxation times with three-phonon scattering, after a fit of force constants to given forces (11 atoms, 770 q-points): 3.9 min on 16 vCPUs (Intel Xeon).", "Together these used 18 vCPU-hours."]}}